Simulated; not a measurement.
{"fragment": "Si2H6", "formula": "Si2H6", "covered_by": "PF3*, 7 in the cell, or 4.4 a nm²", "face": "MnP-type RhSi(011)", "about": "Part of a network of reactions for the thermal atomic layer deposition of RhSi on itself. The slab was cut from the crystal at rev-vdW-DF2's lattice (a = 5.570, b = 3.107, c = 6.393 Å), and is 7.0 Å thick, with its lowest 50% of atoms held and Si outermost. In rev-vdW-DF2 it had the lowest surface energy of 38 endings of 9 low-index faces that aren't polar, each in its smallest cell, at chemical potentials midway between those of the film's equilibria with its two neighbouring solids. In rev-vdW-DF2's tests of this slab with Cl, CO and an adatom, a finer k-mesh than the energies' moved an energy of adsorption by up to 0.02 eV (1.2%), and more held layers by 0.05 eV (3.8%), where the percentages are of those energies' mean size. The film is taken to be this form of the crystal, though it may grow in another, or be amorphous.", "method": "Plane-wave PAW DFT in our DFT code. rev-vdW-DF2 made the structures and vibrations, from starts that learned potentials proposed, and r²SCAN+rVV10, optB88-vdW and RPBE are single points on those structures. optB88-vdW is close kin to rev-vdW-DF2, so their agreement shows little. RPBE has no dispersion, so it binds large fragments too weakly, to the slab and to each other. A star marks what is adsorbed. Energies are electronic, with no zero-point energy unless they say so. PET-MAD ran with D3 dispersion. The slab is Rh48Si48, with its lowest 48 atoms held, in a cell of 1.58 nm² by 27.5 Å, with a dipole correction. Its k-mesh is 2×2 shifted for structures and 2×2 shifted for energies, which are extrapolated from a Gaussian smearing of 0.2 eV. Each energy had a search for lower electronic states. rev-vdW-DF2's also tested for a magnet, and the other methods have spin only where it found one. In a bond or a structure the slab's atoms are marked (s) and the layer's (l), and z is from the slab's highest atom under the layer alone. Atoms count as bonded within 1.22 times the sum of their covalent radii plus 0.1 Å, and hollows of different stacking aren't told apart. Wavenumbers are with the slab held still, so by the reduced mass the stretch of a bond to one of its atoms is too low, by up to about half where that atom is much the lighter. The layer is held still too, so the stretch of a heavy atom's bond to one of its light atoms can be several times too low. The layer's copies are spectators, and whatever the equation names is added to them. Every structure has that same count, which stay whole on the slab but are arranged anew, and its energy is taken against the layer alone, as its own search arranged it, which needn't be the lowest way. What is added can squeeze the spectators into the rest of a small cell, which can cost more than on a wide face at this coverage. Only a metal atom that is added, bare or in a complex, may bond to spectators, and not if one of its ligands is their like. Any other bond to one counts as another species, and so as another step. Whether such a layer would form, or last at a process's temperature, isn't tested here.", "the_layer_alone_in_rev-vdW-DF2": {"copies_by_their_bonds": {"P to 1 Rh": 7}}, "known_errors": ["Against 9 binding energies of H, O and small molecules on Ru, Rh and Ir, derived from measurements, the mean absolute error was 0.33 eV (29% of the mean size) in rev-vdW-DF2, 0.49 (43%) in r²SCAN+rVV10, 0.33 (29%) in optB88-vdW and 0.29 (25%) in RPBE. In rev-vdW-DF2, all of them were too strong. RPBE's error is mostly that of NH₃ and two alkanes, which it binds too weakly or not at all. In rev-vdW-DF2, 7 differences between them of over 0.2 eV (0.61 on average) were 25% off, and 100% had the right sign. So rev-vdW-DF2 missed our pass mark (0.2 eV and 25%, with differences under 50% off and 85% right in sign). Trends between faces are barely tested. No measured case had a halogen, a precursor or a large ligand, or was on Mo or a compound.", "That check is of clean faces. Among spectators only two values were checked, water's binding among O on Ru and CO's barrier to burning among O on Rh (with 0.44 of a layer, against the measured 0.5), and the mean absolute error was 0.18 eV (20% of the mean size) in rev-vdW-DF2, 0.33 (37%) in r²SCAN+rVV10, 0.18 (21%) in optB88-vdW and 0.27 (30%) in RPBE. These are too few for a pass.", "A lower arrangement may exist. A fragment that is no step's reactant has seldom had such a start.", "Of 161 random states and tops on covered faces, a search twice as long from another seed found one lower by over 0.1 eV for 29 (18%), by 1.12 eV at most, and only a higher one for 25. It found one for 1 of the 2 that had none.", "In 14 random cases with no spin in the narrower cells, VASP's r²SCAN+rVV10 gave the saddles' heights over their two ends within 0.008 eV of this program's on average (1.0% of their mean size), and 0.04 eV at worst."], "search": "The learned potential PET-MAD relaxed 56 starts, and then 32 changes to the lowest. The starts brought the free molecule down onto the layer or into a hole in it, or took its poses from the clean face, so a lower form may lie behind a barrier. One more had DFT's state on the clean face, held while the spectators settled. Some were set aside, as a spectator broke up (13 starts). Another learned potential relaxed the lowest again. DFT relaxed 6 of the proposed structures.", "reaction": "Si2H6(g) → Si2H6*", "its_energy_eV": {"covered": {"rev-vdW-DF2": -0.33, "r²SCAN+rVV10": -0.35, "optB88-vdW": -0.48, "RPBE": 0.19, "range": "0.67 eV, 199% of their mean size (0.15 eV without RPBE)", "signs": "differ, but only by RPBE's"}}, "in_rev-vdW-DF2": {"bonded": "it lies clear of the slab", "bonded_on_the_clean_face": "Si to 2 Rh and 1 Si (×2); H to 1 Rh (×2)", "bonds_to_the_slab_Å": "none, and the nearest contact is 3.46 Å", "own_bonds_Å": {"Si1–H2": 1.5, "Si1–H3": 1.49, "Si1–H4": 1.49, "Si1–Si5": 2.35, "Si5–H6": 1.49, "Si5–H7": 1.49, "Si5–H8": 1.49}, "bader_charge_e": 0.04, "bader_charges_e": {"Si1": 1.93, "H2": -0.64, "H3": -0.64, "H4": -0.64, "Si5": 1.96, "H6": -0.64, "H7": -0.64, "H8": -0.65}, "work_function_eV": {"the_layer_alone": 5.37, "with_it": 5.37}, "wavenumbers_cm-1": "38 50 56 63 82 162 212 373 382 420 614 616 820 891 912 919 929 935 2117 2148 2154 2159 2162 2168", "to_the_nearest_spectators_Å": ["H6–F(l) 3.14", "Si1–F(l) 3.30", "Si5–F(l) 3.35"]}, "notes": ["Si2H6* is bound differently on the clean face (Si to 2 Rh and 1 Si (×2); H to 1 Rh (×2)), so the two faces' values are of unlike states."], "doubts": ["Some of these results are doubtful; see the notes after them."], "notes_on_the_results": {"doubts": ["In rev-vdW-DF2 1 of 6 starts of Si2H6* didn't stay as they were. The lowest of those became SiH3SiH2* + H*, 0.99 eV above the given state, which may be short-lived.", "In rev-vdW-DF2 4 of 6 starts of Si2H6* on the clean face didn't stay as they were. The lowest of those became SiH3SiH2* + H*, 0.06 eV above the given state, which may be short-lived."]}, "run_times": ["a search for a fragment's layers with the learned potential PET-MAD (144 atoms): 4,945 s on 16 vCPUs (AMD EPYC).", "anneals by molecular dynamics, and relaxations with a learned potential, and not DFT (124 atoms): 67 s on one shared H100.", "relaxations with a learned potential, and not DFT, 2 runs (124 to 132 atoms): 1 to 3 s each on one shared H100.", "rev-vdW-DF2 relaxation of a slab in our DFT code, 10 runs (124 to 132 atoms): 126 to 1,419 s each on 16 vCPUs (AMD EPYC, Intel Xeon).", "rev-vdW-DF2 single point on a slab in our DFT code, with a search for lower electronic states, 4 runs (124 to 132 atoms): 41 to 423 s each on 16 vCPUs (AMD EPYC).", "a search for a fragment's poses with the learned potential PET-MAD (104 atoms): 358 s on 16 vCPUs (AMD EPYC).", "a search for a fragment's poses among spectators with the learned potential PET-MAD (132 atoms): 666 s on 16 vCPUs (Intel Xeon).", "a search for spectators' places around a held fragment with the learned potential PET-MAD (132 atoms): 224 s on 16 vCPUs (Intel Xeon).", "r²SCAN+rVV10 single point on a slab in our DFT code, with a search for lower electronic states, 2 runs (124 to 132 atoms): 258 to 676 s each on 16 vCPUs (Intel Xeon).", "optB88-vdW single point on a slab in our DFT code, with a search for lower electronic states, 2 runs (124 to 132 atoms): 46 to 48 s each on 16 vCPUs (AMD EPYC, Intel Xeon).", "RPBE single point on a slab in our DFT code, with a search for lower electronic states, 2 runs (124 to 132 atoms): 55 to 73 s each on 16 vCPUs (Intel Xeon).", "rev-vdW-DF2 force constants of an adsorbate by finite differences in our DFT code, 2 runs (132 atoms): 690 to 1,216 s each on 16 vCPUs (AMD EPYC, Intel Xeon)."]}